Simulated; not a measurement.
{"formula": "Mg3Pd4Ga7", "space_group": "C2/m", "property": "orbital make-up of the electronic states", "method": {"name": "r²SCAN, with Löwdin's projections of the states", "program": "our DFT code", "known_error": "In our tests on 61 crystals, our DFT code and VASP agreed within 0.05 eV on a centre and 1 point on a share nine times in ten, but another choice of orbitals often changes a share by 10 to 60% of itself, and typically moves a centre by 0.1 eV, or by 0.3 for an early metal's d and 0.7 for a metal's p."}, "notes": ["Our DFT code projects the states on free atoms' orbitals, made orthogonal by Löwdin's method, and our own script averages over energy, so counts and shares are approximate.", "A shell's centre is the mean energy of the middle 80% of its filled states, over all its element's atoms, and its marks are the means around their 10% and 90% points. Its count includes its share of the bonds, so a formally empty shell has one too.", "Energies are from the Fermi level, and states are counted down to −12 eV, or −17 for Ga 4s and Ga 4p. A shell may have gaps between its marks, so its centre is a mean and needn't be a level. Weight in a distant band can pull a mark far out, and the centre too.", "Densities of states are of both spins, and are converged to about 5%, except beside narrow peaks and in dips. Those at the Fermi level are averaged over about 0.1 eV, so beside a steep edge they take in its tail.", "The rest of the states lies in shells that aren't named, such as most elements' outer s, or in no orbital, as between the atoms. Most metals' empty p shells aren't projected on, so their neighbours' counts and shares take in part of that weight."], "caution": "The crystal's structure or ground state is in some doubt; see the notes after the results.", "structure": {"cell": {"a": 12.873, "b": 4.376, "c": 10.089, "beta": 122.6}, "sites": [["Mg", "2a", 0, 0, 0], ["Mg", "4i", 0.3554, 0, 0.2929], ["Pd", "4i", 0.0795, 0, 0.8093], ["Pd", "4i", 0.2374, 0, 0.6718], ["Ga", "2c", 0, 0, 0.5], ["Ga", "4i", 0.1726, 0, 0.385], ["Ga", "4i", 0.3151, 0, 0.9666], ["Ga", "4i", 0.4627, 0, 0.7931]], "relaxed_in": "r²SCAN", "starting_structure": "a calculated one from the Alexandria database"}, "values": {"filled_shells": {"Pd 4d": {"electrons_per_atom": 9.3, "centre_eV": -3.87, "lower_mark_eV": -5.3, "upper_mark_eV": -2.4}, "Ga 4s": {"electrons_per_atom": 1.2, "centre_eV": -6.63, "lower_mark_eV": -9.5, "upper_mark_eV": -1.6}, "Ga 4p": {"electrons_per_atom": 2.3, "centre_eV": -3.48, "lower_mark_eV": -7.7, "upper_mark_eV": -0.6}}, "states_at_the_fermi_level_per_eV_per_atom": 0.29, "mean_states_per_eV_per_atom_in_ranges_from_the_fermi_level": {"−1.5 to 0 eV": 0.36, "−0.3 to 0 eV": 0.32, "0 to 0.3 eV": 0.26, "0 to 1.5 eV": 0.26}, "shares_at_the_fermi_level_percent": {"Ga 4p": 60, "Pd 4d": 17, "Ga 4s": 13, "the rest": 11}, "states_at_the_fermi_level_per_eV_per_atom_of_its_element": {"Pd 4d": 0.17, "Ga 4s": 0.074, "Ga 4p": 0.35}}, "ground_state": {"method": "r²SCAN", "program": "our DFT code", "energy_above_hull_meV_per_atom": 55, "magnetic_order": "none"}, "notes_on_the_results": {"notes": ["Within 1.5 eV of the Fermi level the density of states, per eV and atom and averaged over about 0.1 eV, is highest (0.42) at −1.20 eV. Within 1.5 eV of the Fermi level it is lowest (0.20) at +0.80 eV.", "The remaining notes are on the crystal's structure and ground state.", "The crystal's relaxation moved far from the starting structure."]}, "run_times": {"this_property": ["Our DFT code, r²SCAN single point with density of states (14 atoms, 9×9×9 k-mesh, 17×17×17 k-mesh for the density of states): 2.9 min on 16 vCPUs (AMD EPYC)."]}}